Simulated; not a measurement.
{"formula": "Rb2KIrH6", "space_group": "Fm-3m", "property": "spin–orbit splittings at the band edges", "method": {"name": "r²SCAN with spin–orbit coupling", "program": "dft", "known_error": "In our tests on 11 semiconductors with no atom heavier than tellurium, r²SCAN's split-off energies were typically 5% under the measured ones (in Carrier and Wei, arXiv:cond-mat/0403409), while its gaps are usually too narrow, and its spin splittings have had only one test against measurement (Sakano et al., arXiv:1205.3005)."}, "notes": ["The bands, and so the gap, were made self-consistent with spin–orbit coupling, with no atom moved.", "The crystal has an inversion, which with time reversal keeps every level twofold, so no band's spins are split.", "The remaining notes are on the crystal's structure and ground state.", "The gap in r²SCAN is typically 20 to 30% too narrow, by our tests.", "With spin–orbit coupling a gap in r²SCAN is usually too narrow, so it needn't be nearer the real one than the gap without."], "values": {"r²SCAN_gap_without_the_coupling_eV": 3.43, "r²SCAN_gap_with_the_coupling_eV": 3.06, "valence_top_at": "Γ", "conduction_bottom_at": "X", "valence_split_off_energy_eV": 0.61, "valence_spin_splitting_meV": 0, "valence_spin_splitting_coefficient_α_eV_Å": 0, "conduction_spin_splitting_meV": 0, "conduction_spin_splitting_coefficient_α_eV_Å": 0}, "structure": {"cell": {"a": 8.547}, "sites": [["Rb", "8c", 0.25, 0.25, 0.25], ["K", "4a", 0, 0, 0], ["Ir", "4b", 0.5, 0.5, 0.5], ["H", "24e", 0.3036, 0, 0]], "relaxed_in": "r²SCAN", "starting_structure": "a calculated one from the Alexandria database"}, "ground_state": {"method": "r²SCAN", "program": "dft", "energy_above_hull_meV_per_atom": 0, "magnetic_order": "none"}, "notes_on_the_results": {"notes": ["Without the coupling, the valence edge at Γ is a threefold level. With it, the edge there is twofold, counting spins, and a fourfold level lies 614 meV lower, which is the split-off energy. The coupling has the reverse of its sign in p orbitals, so papers often give this energy a minus sign.", "Without the coupling, the conduction edge isn't a threefold level that lies clear of the other bands, so it gets no split-off energy."]}, "run_times": {"this_property": ["r²SCAN+SOC single point with band energies (10 atoms, 4×4×4 k-mesh, with a search for the band edges over many further k-points): 5 s on 16 vCPUs (AMD EPYC)."]}}